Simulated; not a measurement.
{"material": "amorphous SiO₂/largely crystalline HfO₂ with an oxide layer of 75% Ti and 25% Eu", "family": "dipole layers between amorphous silica and largely crystalline hafnia", "design": {"dopant": "Eu", "codopant": "Ti", "share": 75}, "added_cations_1e14_per_cm2": {"Eu": 1.81, "Ti": 5.44}, "method": "Learned potentials made this structure. NEP89 quenched the two films, and PET-MAD relaxed them, and then, with every mass set to 25 u, melted the middle of the stack at 5000 K, held it at 3200 K for 4.5 ps, cooled it to 1400 K in 9 ps and then to 100 K, and relaxed it. r²SCAN in VASP at 420 eV (PAW, Γ point, dipole correction) then relaxed it for up to 12 steps, towards 0.12 eV/Å. Atoms tagged 0 stayed where the potentials put them, and those tagged 2 moved as one body. A threshold shift is the vacuum step of a blank, which is the same stack with a layer of HfO₂, less this stack's. The learned potential is poor for open 4f shells, so it melted Y in place of Eu, and only the DFT relaxation tells the two apart. There Eu is trivalent, with its 4f electrons held in the core, so their levels are left out of the gap. Our DFT code has no PAW file of Eu, Gd or Yb with 4f in the core, so VASP calculated these cells. The undoped ones are our DFT code's.", "check_against_measurements": "This method missed its check: for six elements, differences between mean shifts were 0.32 V off, where 0.25 was allowed and predicting no change gives 0.44. That supports a large change's direction, and not its size. The other quantities are unchecked. No measured shift was compared for Eu. Measured with Ti alone, in other stacks: about +0.25 V for 1 nm of its oxide (Maeng et al., Applied Physics Letters 96, 082905, 2010).", "limits": "There is no silicon channel, gate metal or fixed charge, and the layer was put at the interface by hand. The potentials have no explicit long-range electrostatics. PET-MAD's energies favour large dipoles more than r²SCAN's do, so it probably exaggerates differences between layers. The slab's free faces can set its gap. The melt's height is fixed by an assumed volume for each oxide, which the added thickness mostly repeats.", "note": "This is one small glass. Its step scatters from glass to glass by 0.6 to 1.2 V, depending on the layer, so only the mean of many is a prediction. A state's shares are of its weight inside VASP's PAW spheres, and another division would give other shares.", "zero_of_the_shifts": "The blank only adds HfO₂ to HfO₂, which should shift nothing, yet its vacuum step lies 0.26 ± 0.05 V from that of the stack with no layer, for an unknown cause. So the zero of these shifts is unsure by about that much, and those from the blank were mostly more negative than the measured ones. This layer's mean shift is negative from the blank and positive from the stack with no layer, so the calculation doesn't show which way it moves a threshold.", "threshold_shift_of_all_cells_V": {"mean": -0.197, "standard_error": 0.057, "cells": 125, "mean_from_the_stack_with_no_layer": 0.061}, "r2SCAN": {"vacuum_step_hafnia_less_silica_eV": -0.817, "slab_gap_eV": 2.874, "highest_filled_state_shares": {"O": 0.92, "Si": 0.0, "Hf": 0.06, "Eu": 0.01, "Ti": 0.01}, "lowest_empty_state_shares": {"O": 0.1, "Si": 0.01, "Hf": 0.0, "Eu": 0.0, "Ti": 0.89}, "threshold_shift_V": 0.083, "largest_force_left_eV_per_angstrom": 0.101, "dopants": {"Eu": {"effective_coordination_number": 5.17, "oxygen_bond_angstrom": 2.275, "share_of_its_oxygens_on_Si": 0.36, "share_of_its_oxygens_on_Hf": 0.64}, "Ti": {"effective_coordination_number": 4.72, "oxygen_bond_angstrom": 1.896, "share_of_its_oxygens_on_Si": 0.44, "share_of_its_oxygens_on_Hf": 0.52}}, "Si_O_Si_bridges": 38, "oxygens_on_one_Si": 20, "O_O_bonds": 0}, "structure_from_the_learned_potentials": {"cell_angstrom": [10.5, 10.5, 29.0], "elements": "O O Si O O O O O O O Si O O O Si Si O O Si Si O O Si Si O O Si O Si Si O Si Si Si Si Si O Si Si O Si O Si O O O O O Si O O O O O O Si O O O O O O O Si O O Si O O O O O O Hf Hf Hf O O O Hf O O O O O Hf O O O Hf Hf Hf O O O Hf O O O O O Hf O O O O O O O Hf O O O O Hf O Hf O O Hf Hf O O O Hf O O O O O Hf O Hf Hf Hf Hf O Hf O O O Hf O Hf Eu O Ti O O Ti O O O O O O Ti O Ti O O Eu O O Ti Ti O", "tags": "10100010110100101111011010000011100011111111101011110000100000100001011122112221211122111112122221211212212122121111121221112222222111121112222111111111111111111111111", "positions_angstrom": [[8.472, 8.813, 10.032], [10.096, 2.97, 6.08], [1.073, 9.716, 11.234], [10.276, 7.886, 8.203], [8.275, 9.634, 7.56], [0.673, 5.413, 7.322], [8.497, 4.94, 10.3], [6.567, 9.819, 5.415], [1.108, 6.243, 9.743], [2.118, 8.457, 11.319], [7.968, 6.648, 6.429], [6.072, 6.28, 13.558], [10.433, 0.871, 7.625], [6.603, 4.826, 8.421], [6.653, 6.912, 12.2], [10.237, 1.318, 6.07], [1.086, 4.861, 15.336], [6.372, 0.999, 11.777], [7.363, 2.258, 11.656], [1.514, 4.965, 10.638], [8.426, 7.992, 5.573], [3.649, 2.13, 11.125], [3.349, 0.873, 12.043], [3.906, 7.888, 7.979], [6.397, 8.533, 12.04], [9.047, 0.356, 5.446], [1.273, 0.52, 8.456], [5.052, 3.951, 6.6], [8.095, 9.594, 5.947], [8.754, 8.41, 8.512], [1.836, 5.526, 12.124], [3.723, 8.53, 10.998], [3.149, 2.678, 9.696], [2.573, 0.771, 5.916], [4.541, 2.48, 7.05], [5.128, 10.182, 6.08], [4.181, 10.006, 11.552], [7.561, 7.584, 17.054], [8.045, 0.902, 14.155], [6.558, 0.697, 14.786], [6.896, 4.844, 10.07], [1.81, 7.676, 14.166], [2.603, 4.383, 14.996], [2.771, 4.235, 9.907], [0.34, 3.872, 10.819], [2.347, 10.496, 7.351], [6.501, 3.53, 11.012], [4.578, 6.407, 7.83], [9.429, 3.636, 10.08], [8.878, 3.955, 16.105], [6.274, 6.133, 10.825], [8.692, 2.295, 10.651], [7.896, 7.128, 7.998], [5.435, 1.147, 6.762], [3.135, 2.264, 6.254], [9.962, 4.317, 7.042], [8.111, 2.228, 13.182], [4.354, 2.448, 8.657], [2.32, 7.533, 7.74], [6.473, 6.124, 6.072], [8.878, 5.3, 6.319], [1.109, 0.936, 5.235], [4.114, 8.478, 9.462], [0.96, 6.769, 8.216], [9.624, 3.639, 8.489], [4.681, 8.892, 6.965], [5.628, 5.337, 7.223], [1.858, 1.859, 9.162], [3.78, 10.468, 5.156], [8.024, 10.035, 13.23], [1.785, 0.502, 11.919], [0.912, 9.997, 9.644], [5.772, 5.737, 21.833], [7.026, 2.235, 23.415], [7.302, 4.161, 17.227], [5.834, 2.244, 19.563], [8.495, 5.74, 22.02], [5.772, 2.236, 21.832], [5.734, 0.487, 23.789], [2.895, 1.537, 15.221], [5.733, 7.492, 23.789], [7.037, 0.557, 19.569], [9.574, 2.375, 18.112], [10.23, 7.544, 19.974], [0.48, 3.988, 23.781], [9.611, 7.488, 22.308], [2.286, 8.788, 18.922], [8.851, 7.604, 16.115], [6.938, 4.045, 19.352], [0.142, 3.641, 16.872], [6.208, 9.18, 19.753], [7.029, 9.234, 23.415], [7.169, 7.508, 20.185], [3.247, 2.238, 22.029], [5.775, 9.233, 21.831], [9.609, 3.988, 22.307], [0.48, 0.487, 23.782], [3.466, 0.032, 16.519], [8.496, 9.237, 22.021], [4.494, 3.978, 20.185], [1.73, 0.058, 14.63], [4.359, 7.49, 22.319], [7.442, 6.174, 17.931], [8.176, 7.486, 23.838], [2.921, 3.988, 23.841], [7.465, 8.952, 17.956], [5.733, 3.99, 23.79], [1.694, 0.726, 19.449], [8.174, 3.988, 23.833], [1.771, 9.237, 23.414], [9.944, 4.052, 20.243], [0.479, 7.488, 23.782], [3.4, 7.49, 16.54], [10.264, 9.283, 12.007], [6.137, 5.9, 19.752], [3.534, 5.613, 14.4], [0.267, 2.202, 19.72], [0.522, 5.732, 21.825], [10.489, 5.564, 17.666], [1.773, 5.736, 23.413], [7.028, 5.738, 23.414], [1.468, 3.553, 18.671], [4.761, 9.053, 18.335], [6.686, 2.28, 17.589], [9.61, 0.489, 22.309], [3.244, 9.24, 22.029], [2.92, 0.488, 23.844], [3.245, 5.739, 22.027], [0.519, 2.236, 21.827], [8.176, 0.486, 23.836], [4.36, 0.489, 22.32], [9.745, 0.47, 20.223], [5.751, 10.131, 13.221], [0.448, 9.436, 19.553], [3.434, 0.159, 18.591], [4.361, 3.99, 22.317], [8.309, 7.071, 12.349], [3.417, 4.174, 18.464], [4.582, 7.407, 20.186], [0.521, 9.233, 21.827], [8.492, 2.237, 22.02], [1.773, 2.237, 23.413], [2.919, 7.488, 23.842], [0.467, 5.707, 19.604], [0.284, 6.917, 15.854], [4.611, 0.408, 20.211], [8.508, 8.795, 11.856], [4.037, 0.997, 13.506], [4.347, 8.88, 14.248], [5.33, 6.279, 15.217], [4.105, 2.161, 18.403], [9.172, 0.696, 15.343], [1.092, 8.87, 16.256], [2.388, 5.981, 19.086], [4.149, 7.262, 11.885], [6.243, 7.55, 16.074], [3.628, 7.452, 18.503], [4.732, 5.782, 18.185], [2.941, 8.892, 15.421], [2.57, 3.123, 14.023], [5.97, 4.781, 15.88], [8.133, 0.611, 17.664], [10.205, 10.185, 17.754], [1.137, 1.82, 16.315], [2.782, 6.739, 13.017], [0.359, 0.07, 16.009], [3.211, 3.779, 16.395]]}, "structure_after_r2SCAN": {"cell_angstrom": [10.5, 10.5, 29.0], "elements": "O O Si O O O O O O O Si O O O Si Si O O Si Si O O Si Si O O Si O Si Si O Si Si Si Si Si O Si Si O Si O Si O O O O O Si O O O O O O Si O O O O O O O Si O O Si O O O O O O Hf Hf Hf O O O Hf O O O O O Hf O O O Hf Hf Hf O O O Hf O O O O O Hf O O O O O O O Hf O O O O Hf O Hf O O Hf Hf O O O Hf O O O O O Hf O Hf Hf Hf Hf O Hf O O O Hf O Hf Eu O Ti O O Ti O O O O O O Ti O Ti O O Eu O O Ti Ti O", "tags": "10100010110100101111011010000011100011111111101011110000100000100001011122112221211122111112122221211212212122121111121221112222222111121112222111111111111111111111111", "positions_angstrom": [[8.494, 8.856, 10.021], [10.096, 2.97, 6.08], [1.136, 9.726, 11.236], [10.276, 7.886, 8.203], [8.275, 9.634, 7.56], [0.673, 5.413, 7.322], [8.515, 4.995, 10.277], [6.567, 9.819, 5.415], [1.082, 6.263, 9.746], [2.217, 8.485, 11.311], [7.968, 6.648, 6.429], [6.112, 6.445, 13.562], [10.433, 0.871, 7.625], [6.603, 4.826, 8.421], [6.67, 7.028, 12.185], [10.237, 1.318, 6.07], [1.168, 5.095, 15.237], [6.361, 1.104, 11.778], [7.339, 2.366, 11.63], [1.507, 4.999, 10.651], [8.426, 7.992, 5.573], [3.648, 2.196, 11.109], [3.403, 0.935, 12.031], [3.906, 7.888, 7.979], [6.458, 8.661, 12.035], [9.047, 0.356, 5.446], [1.273, 0.52, 8.456], [5.052, 3.951, 6.6], [8.095, 9.594, 5.947], [8.754, 8.41, 8.512], [1.848, 5.621, 12.109], [3.829, 8.606, 10.976], [3.136, 2.709, 9.678], [2.573, 0.771, 5.916], [4.541, 2.48, 7.05], [5.128, 10.182, 6.08], [4.247, 10.088, 11.518], [7.584, 7.997, 16.942], [8.111, 1.069, 14.08], [6.657, 0.807, 14.78], [6.91, 4.924, 10.058], [1.858, 7.96, 14.067], [2.692, 4.638, 14.907], [2.744, 4.265, 9.885], [0.333, 3.905, 10.838], [2.347, 10.496, 7.351], [6.48, 3.631, 10.996], [4.578, 6.407, 7.83], [9.429, 3.674, 10.078], [8.95, 4.333, 16.024], [6.328, 6.243, 10.796], [8.659, 2.347, 10.623], [7.896, 7.128, 7.998], [5.435, 1.147, 6.762], [3.135, 2.264, 6.254], [9.962, 4.317, 7.042], [8.095, 2.405, 13.133], [4.354, 2.448, 8.657], [2.32, 7.533, 7.74], [6.473, 6.124, 6.072], [8.878, 5.3, 6.319], [1.109, 0.936, 5.235], [4.156, 8.523, 9.433], [0.96, 6.769, 8.216], [9.624, 3.639, 8.489], [4.681, 8.892, 6.965], [5.628, 5.337, 7.223], [1.852, 1.872, 9.148], [3.78, 10.468, 5.156], [8.11, 10.198, 13.166], [1.848, 0.516, 11.905], [0.95, 9.991, 9.648], [5.879, 6.154, 21.72], [7.134, 2.652, 23.302], [7.389, 4.576, 17.165], [5.905, 2.65, 19.461], [8.602, 6.156, 21.907], [5.88, 2.653, 21.72], [5.842, 0.903, 23.676], [2.966, 1.815, 15.154], [5.84, 7.909, 23.676], [7.092, 0.968, 19.46], [9.663, 2.739, 18.023], [10.321, 7.947, 19.882], [0.587, 4.405, 23.668], [9.718, 7.904, 22.195], [2.353, 9.175, 18.828], [8.862, 8.083, 15.986], [7.013, 4.457, 19.274], [0.214, 3.974, 16.782], [6.278, 9.587, 19.657], [7.136, 9.651, 23.302], [7.236, 7.916, 20.078], [3.354, 2.655, 21.916], [5.882, 9.649, 21.718], [9.717, 4.404, 22.194], [0.588, 0.904, 23.669], [3.524, 0.335, 16.45], [8.604, 9.653, 21.908], [4.56, 4.364, 20.074], [1.82, 0.312, 14.579], [4.466, 7.907, 22.206], [7.498, 6.586, 17.815], [8.284, 7.902, 23.725], [3.029, 4.404, 23.728], [7.484, 9.337, 17.872], [5.841, 4.407, 23.677], [1.774, 1.11, 19.35], [8.281, 4.404, 23.72], [1.879, 9.653, 23.302], [10.053, 4.453, 20.136], [0.587, 7.904, 23.669], [3.49, 7.774, 16.454], [10.344, 9.263, 12.017], [6.214, 6.311, 19.658], [3.571, 5.9, 14.331], [0.358, 2.596, 19.625], [0.63, 6.148, 21.712], [10.546, 5.902, 17.571], [1.88, 6.152, 23.3], [7.136, 6.154, 23.301], [1.557, 3.902, 18.535], [4.822, 9.435, 18.252], [6.721, 2.722, 17.499], [9.717, 0.905, 22.196], [3.352, 9.657, 21.916], [3.028, 0.905, 23.731], [3.352, 6.156, 21.914], [0.627, 2.652, 21.714], [8.283, 0.903, 23.723], [4.468, 0.905, 22.207], [9.847, 0.876, 20.124], [5.819, 10.251, 13.225], [0.542, 9.834, 19.484], [3.512, 0.538, 18.513], [4.468, 4.407, 22.205], [8.338, 7.151, 12.332], [3.493, 4.545, 18.356], [4.666, 7.803, 20.092], [0.629, 9.65, 21.714], [8.6, 2.654, 21.908], [1.881, 2.654, 23.3], [3.026, 7.904, 23.729], [0.534, 6.114, 19.497], [0.251, 7.196, 15.681], [4.694, 0.804, 20.114], [8.555, 8.876, 11.843], [4.098, 1.122, 13.48], [4.406, 9.039, 14.174], [5.317, 6.639, 15.203], [4.176, 2.53, 18.314], [9.275, 0.969, 15.223], [1.169, 9.123, 16.201], [2.448, 6.344, 18.983], [4.258, 7.35, 11.87], [6.271, 7.959, 15.961], [3.689, 7.828, 18.415], [4.794, 6.163, 18.11], [2.967, 9.172, 15.341], [2.711, 3.371, 13.932], [5.989, 5.16, 15.894], [8.156, 0.998, 17.496], [10.29, 10.529, 17.676], [1.194, 2.137, 16.189], [2.769, 6.937, 12.919], [0.437, 0.359, 15.954], [3.308, 4.064, 16.309]]}, "run_times": ["melt and quench of 2 cells with the learned potential PET-MAD, 64 runs (167 atoms): 2,162 to 5,588 s each on 4 vCPUs (AMD EPYC, Intel Xeon).", "r²SCAN relaxation in VASP, 128 runs (167 atoms): 905 to 18,581 s each on 16 vCPUs (AMD EPYC, Intel Xeon).", "HSE06 single point in VASP, 4 runs (167 atoms): 1,545 to 2,309 s each on 16 vCPUs (AMD EPYC)."]}